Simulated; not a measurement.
{"formula": "La4As3", "space_group": "R-3m", "property": "Bader charges", "method": {"name": "r²SCAN+rVV10, with Bader's analysis of the density", "program": "our DFT code", "known_error": "In our tests on over 100 crystals, our DFT code's and VASP's mean charges of an element differed by 0.01 e in the median, and by about 0.3 e at most, in perchlorates, where our DFT code's match a calculation with all the electrons."}, "notes": ["Sites are numbered by element in the order of the structure's list, and are given only where an element's atoms differ by 0.05 e or more.", "A Bader charge is not an oxidation state: in a salt it's usually smaller, and in an alloy it also counts how the atoms share the space.", "Our own script averages the atoms' charges, and gives any maximum of the density on a bond between two like atoms of a non-metal or metalloid to those atoms.", "Electrons between the atoms, as in an electride, count as an atom's unless the density has a maximum there."], "caution": "The crystal's structure or ground state is in some doubt; see the notes after the results.", "values": {"mean_charges_e": {"La": 1.31, "As": -1.75}, "charges_of_unlike_sites_e": {"La1": 1.01, "La2": 1.62}, "mean_basin_volumes_Å3": {"La": 29.8, "As": 35.7}}, "structure": {"cell": {"a": 4.336, "c": 41.684}, "sites": [["La", "6c", 0, 0, 0.1255], ["La", "6c", 0, 0, 0.375], ["As", "3a", 0, 0, 0], ["As", "6c", 0, 0, 0.2467]], "relaxed_in": "r²SCAN+rVV10", "starting_structure": "a guess, made by putting other elements into a known structure and scaling its cell"}, "ground_state": {"method": "r²SCAN+rVV10", "program": "our DFT code", "energy_above_hull_meV_per_atom": 56, "magnetic_order": "antiferromagnetic"}, "notes_on_the_results": {"notes": ["The remaining notes are on the crystal's structure and ground state.", "Another structure of this formula, one from the Materials Project in space group I-43d, lies 35 meV per atom below the crystal.", "Only some starts reach its moments, and DFT often gives such a metal moments that the real one lacks, so this one's may not be real.", "In its magnetic order, a distortion strains the crystal by up to 0.3% and shifts atoms by up to 0.01 Å, which is averaged out in the structure that is given."]}, "run_times": {"this_property": ["Our DFT code, r²SCAN+rVV10 single point with Bader charges, 2 runs (14 atoms, 256 k-points, spin-polarised): 61 s to 2.9 min each on 16 vCPUs."]}}